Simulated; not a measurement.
{"material": "amorphous Hf₅₄Ta₂₈La₁₈ oxide", "family": "amorphous high-κ oxides", "design": {"base": "Hf", "second": "La", "second_percent": 18, "third": "Ta", "third_percent": 28, "fourth": null, "fourth_percent": 0, "nitrogen": 0}, "nominal_atomic_percent": {"Hf": 17.7, "La": 5.9, "O": 67.21, "Ta": 9.18}, "method": "One cell of this glass, which learned potentials quenched from the melt and DFT then relaxed. One cell's values scatter about the glass's. Springs kept the hot anions from pairing. So fast a quench leaves more disorder than a real glass has, and the composition may really crystallise or unmix. VASP then calculated the cells in r²SCAN+rVV10 at one k-point, without spin. A cell counts as relaxed if no force is over 0.15 eV/Å. A learned potential proposes how the ions follow a strain or a field, and directions in which it slides are pinned. That can leave one cell's modulus a fifth too high. The moduli are Voigt's averages, an upper bound. Neighbours are counted within 1.32 times the cation's usual distance to its three nearest anions, and their means are over the cations. The mean bond length averages each kind of bond's median. The formation energy is from the elements' crystals and molecules, whose runs had their own cutoff and k-meshes, with no correction. The electrons' responses are plain r²SCAN's. The spectrum is of independent electrons on a finer mesh, with the empty bands raised by HSE06's shift. Tauc's line is fitted where α is 30,000 to 200,000 per cm, and no gap is given where it ends well below the cells' lowest transitions. The index is at 633 nm, from ε∞ in a finite field, with that spectrum's dispersion.", "check_against_measurements": {"summary": "Against measurements on dense films and bulk glasses of oxides and oxynitrides, this method's mean error, and its root-mean-square error in a change, were: density 1% low and 5% (45 cases); Young's modulus 18% low and 21% (29 cases); index 1% high and 3% (34 cases); dielectric constant κ 3% low and 37% (76 cases); Tauc gap 13% low and 23% (31 cases, and 1 with no value). Over amorphous materials of all sorts, they were 1% high and 2% for 50 bond lengths, and 1% high and 13% for 53 coordination numbers. No formation energy or thermal conductivity was compared.", "properties": {"density": {"bar": "met", "least_change_taken_as_resolved": "12%"}, "Young's modulus": {"bar": "missed, with an error in a change of 21% (23% among films), against a bar of 11% and 64% for predicting no change", "least_change_taken_as_resolved": "26%"}, "refractive index": {"bar": "missed, with an error in a change of 4.1% among films, against a bar of 3.5% and 19% for predicting no change", "least_change_taken_as_resolved": "7%"}, "dielectric constant κ": {"bar": "missed, with an error in a change of 37% (45% among films), against a bar of 15% and 90% for predicting no change", "least_change_taken_as_resolved": "57%"}, "Tauc gap": {"bar": "missed, with an error in a change of 23%, against a bar of 9% and 39% for predicting no change", "least_change_taken_as_resolved": "26%"}, "mean bond length": {"bar": "missed, with an error in a change of 2.7% among films, against a bar of 2% and 22% for predicting no change", "least_change_taken_as_resolved": "4%"}, "mean coordination number": {"bar": "missed, with an error in a change of 13% (15% among films), against a bar of 10% and 69% for predicting no change", "least_change_taken_as_resolved": "17%"}}}, "atoms_in_the_cell": {"Hf": 18, "La": 6, "O": 70, "Ta": 10}, "density_g_per_cm3": 8.609, "youngs_modulus_gpa": 118.39, "mean_coordination": 6.529, "mean_bond_length_angstrom": 2.173, "formation_energy_ev_per_atom": -3.543, "static_dielectric_constant": 20.697, "refractive_index": 2.111, "tauc_gap_ev": 4.931, "bulk_modulus_gpa": 103.547, "shear_modulus_gpa": 45.206, "electronic_dielectric_constant": 4.314, "hse06_gap_between_levels_at_gamma_ev": 4.859, "failures": [], "structure_from_the_learned_potential": {"cubic_cell_side_angstrom": 11.068, "positions_angstrom": {"Hf": [[6.758, 1.354, 6.232], [2.194, 10.442, 5.426], [8.456, 10.123, 7.625], [7.226, 7.928, 2.049], [2.598, 4.144, 1.186], [10.656, 6.107, 1.709], [5.35, 5.678, 1.076], [5.869, 8.04, 8.132], [8.188, 6.845, 9.921], [8.186, 4.166, 0.657], [6.589, 6.075, 4.902], [0.701, 10.01, 2.183], [0.203, 7.566, 7.822], [4.077, 3.226, 4.18], [2.129, 1.612, 10.12], [2.017, 7.12, 3.428], [6.931, 1.118, 2.557], [9.756, 0.046, 4.699]], "La": [[5.539, 9.55, 5.037], [3.73, 5.624, 6.92], [10.88, 4.271, 9.468], [0.455, 4.916, 5.552], [10.85, 2.151, 1.813], [5.759, 2.004, 10.106]], "O": [[1.439, 5.252, 2.451], [0.847, 7.941, 1.382], [3.524, 5.677, 0.005], [5.117, 4.723, 4.964], [2.189, 0.837, 6.955], [7.524, 7.912, 4.265], [4.808, 1.959, 5.867], [8.801, 0.756, 6.428], [7.161, 5.443, 6.818], [1.549, 9.178, 7.237], [0.996, 5.729, 0.023], [1.667, 8.996, 4.06], [9.923, 6.678, 8.892], [2.708, 3.511, 5.781], [10.305, 7.168, 6.055], [6.242, 6.618, 9.362], [1.943, 10.668, 9.347], [7.451, 1.095, 0.581], [8.121, 4.596, 9.394], [3.325, 7.445, 1.841], [8.289, 8.56, 0.07], [7.85, 8.31, 8.294], [10.148, 9.401, 3.489], [8.871, 1.399, 3.341], [3.874, 1.325, 8.968], [4.226, 4.489, 2.367], [3.75, 9.718, 6.507], [3.28, 0.375, 4.04], [2.025, 3.098, 8.59], [9.02, 9.398, 5.66], [3.8, 7.457, 8.28], [0.218, 10.998, 5.988], [5.393, 8.959, 2.871], [5.635, 7.878, 0.622], [7.542, 10.106, 1.98], [6.091, 6.336, 2.896], [7.345, 6.143, 0.754], [2.547, 6.22, 5.007], [3.594, 2.294, 0.419], [1.217, 5.853, 7.542], [1.621, 0.679, 0.997], [9.136, 7.302, 2.441], [6.549, 10.519, 6.996], [9.813, 3.991, 7.25], [0.012, 6.726, 3.765], [6.129, 3.962, 0.239], [1.524, 7.877, 9.469], [10.366, 9.672, 8.292], [1.17, 3.128, 0.116], [5.585, 7.385, 6.172], [8.163, 10.857, 9.513], [9.666, 4.376, 2.273], [3.326, 8.818, 10.69], [5.021, 1.875, 2.878], [9.514, 2.897, 11.062], [0.398, 0.44, 3.434], [0.163, 1.39, 9.05], [2.463, 2.633, 2.778], [2.786, 10.008, 2.059], [7.425, 3.223, 2.497], [6.765, 0.371, 4.433], [4.836, 0.001, 1.093], [7.658, 3.086, 5.502], [10.449, 3.128, 4.424], [9.561, 5.679, 0.085], [8.544, 5.418, 4.496], [4.591, 3.737, 7.988], [7.04, 2.379, 8.022], [10.232, 10.718, 0.882], [4.929, 9.653, 8.909]], "Ta": [[0.598, 11.046, 7.956], [8.714, 3.583, 3.958], [3.334, 0.922, 2.136], [2.192, 7.197, 0.058], [3.133, 9.194, 8.59], [8.475, 10.478, 0.262], [4.393, 9.172, 1.28], [3.403, 2.432, 7.391], [7.992, 4.016, 7.603], [9.488, 7.853, 4.436]]}}, "structure_relaxed_by_dft": {"cubic_cell_side_angstrom": 11.04, "positions_angstrom": {"Hf": [[6.757, 1.384, 6.215], [2.139, 10.446, 5.374], [8.396, 10.076, 7.617], [7.218, 7.914, 2.055], [2.579, 4.166, 1.121], [10.643, 6.09, 1.71], [5.354, 5.68, 1.045], [5.844, 7.885, 8.148], [8.184, 6.812, 9.931], [8.182, 4.142, 0.664], [6.565, 6.06, 4.887], [0.693, 9.961, 2.188], [0.212, 7.546, 7.811], [4.034, 3.255, 4.121], [2.111, 1.596, 10.068], [2.03, 7.082, 3.407], [6.892, 1.136, 2.54], [9.683, 0.035, 4.685]], "La": [[5.549, 9.529, 5.066], [3.695, 5.564, 6.924], [10.87, 4.245, 9.426], [0.445, 4.899, 5.533], [10.878, 2.162, 1.862], [5.732, 2.043, 10.043]], "O": [[1.429, 5.223, 2.456], [0.853, 7.92, 1.384], [3.543, 5.683, 10.996], [5.121, 4.685, 4.953], [2.114, 0.86, 6.914], [7.479, 7.894, 4.259], [4.791, 1.937, 5.858], [8.796, 0.754, 6.433], [7.145, 5.509, 6.845], [1.537, 9.159, 7.195], [1.041, 5.689, 0.041], [1.689, 8.965, 4.029], [9.904, 6.661, 8.878], [2.694, 3.495, 5.76], [10.286, 7.157, 6.055], [6.211, 6.515, 9.436], [1.921, 10.625, 9.3], [7.408, 1.107, 0.574], [8.117, 4.575, 9.393], [3.322, 7.427, 1.808], [8.275, 8.541, 0.087], [7.799, 8.259, 8.303], [10.133, 9.356, 3.502], [8.85, 1.441, 3.325], [3.861, 1.247, 8.904], [4.191, 4.513, 2.34], [3.715, 9.757, 6.497], [3.24, 0.427, 4.008], [2.035, 3.071, 8.565], [8.928, 9.36, 5.649], [3.748, 7.427, 8.258], [0.179, 10.907, 5.95], [5.371, 8.952, 2.885], [5.64, 7.862, 0.633], [7.528, 10.093, 1.99], [6.075, 6.321, 2.886], [7.365, 6.125, 0.787], [2.571, 6.193, 4.991], [3.581, 2.308, 0.38], [1.222, 5.819, 7.538], [1.625, 0.678, 0.981], [9.122, 7.276, 2.447], [6.519, 10.558, 6.987], [9.798, 4.008, 7.22], [0.033, 6.713, 3.763], [6.123, 3.95, 0.25], [1.505, 7.896, 9.445], [10.312, 9.6, 8.255], [1.159, 3.117, 0.096], [5.52, 7.346, 6.146], [8.146, 10.835, 9.486], [9.635, 4.376, 2.284], [3.347, 8.81, 10.648], [5.005, 1.903, 2.87], [9.506, 2.862, 0.038], [0.401, 0.414, 3.455], [0.148, 1.379, 9.018], [2.43, 2.654, 2.724], [2.781, 9.994, 2.046], [7.385, 3.237, 2.514], [6.792, 0.385, 4.422], [4.837, 0.023, 1.093], [7.653, 3.137, 5.526], [10.444, 3.108, 4.407], [9.57, 5.651, 0.082], [8.548, 5.435, 4.508], [4.589, 3.678, 8.002], [7.043, 2.391, 8.002], [10.213, 10.699, 0.909], [4.981, 9.561, 8.856]], "Ta": [[0.557, 10.992, 7.92], [8.701, 3.577, 3.946], [3.318, 0.937, 2.103], [2.204, 7.202, 0.035], [3.156, 9.202, 8.521], [8.459, 10.466, 0.271], [4.39, 9.158, 1.283], [3.409, 2.371, 7.334], [7.973, 4.041, 7.578], [9.451, 7.806, 4.437]]}}, "run_times": ["melt and quench on the learned potential PET-MAD-S 1.6 (with VASP's single points, to correct its pressure), 6 runs (97 to 104 atoms): 7,026 to 10,191 s each on 4 vCPUs (AMD EPYC, Intel Xeon).", "r²SCAN+rVV10 relaxation in VASP, 6 runs (97 to 104 atoms): 669 to 2,925 s each on 16 vCPUs (AMD EPYC, Intel Xeon).", "r²SCAN response to a field in VASP, 4 runs (97 to 104 atoms): 3,132 to 4,641 s each on 16 vCPUs (AMD EPYC).", "r²SCAN+rVV10 force constants in VASP, 4 runs (97 to 104 atoms): 1,076 to 1,495 s each on 16 vCPUs (AMD EPYC, Intel Xeon).", "r²SCAN+rVV10 elastic constants in VASP, 6 runs (97 to 104 atoms): 1,672 to 3,074 s each on 16 vCPUs (AMD EPYC).", "HSE06 levels in VASP, 4 runs (97 to 104 atoms): 439 to 630 s each on 16 vCPUs (AMD EPYC, Intel Xeon).", "r²SCAN optical spectrum in VASP, 4 runs (97 to 104 atoms): 1,072 to 1,415 s each on 16 vCPUs (AMD EPYC)."]}